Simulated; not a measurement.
{"formula": "CaGa2Se4", "space_group": "Fddd", "property": "point defect", "of": {"defect": "Ga on Ca's site", "site": ["Ca", "8a", 0.125, 0.125, 0.125]}, "method": {"name": "DD-RSH-CAM supercell at one k-point, with the atoms held where r²SCAN left them after a search in PBEsol, and corrected for its size", "program": "VASP 6.6.1, with our DFT code for the band gap and the permittivities, and pydefect 0.10.1 for the correction"}, "notes": ["Only the nearest neighbours are listed, so longer bonds may be left out.", "The remaining notes are on the crystal's structure and ground state.", "The gap in r²SCAN is typically 20 to 30% too narrow, by our tests."], "caution": "Some of these results are doubtful; see the notes after them.", "values": {"host_band_gap_eV": 3.54, "stable_charges": [1, 0, -1], "transition_levels": [{"charges": "+1/0", "above_valence_band_eV": 1.27, "below_conduction_band_eV": 2.26}, {"charges": "0/-1", "above_valence_band_eV": 1.31, "below_conduction_band_eV": 2.23}]}, "structure": {"origin_choice": 2, "cell": {"a": 12.737, "b": 21.107, "c": 21.213}, "sites": [["Ca", "8a", 0.125, 0.125, 0.125], ["Ca", "8b", 0.125, 0.125, 0.625], ["Ca", "16g", 0.125, 0.125, 0.3729], ["Ga", "32h", 0.0848, 0.3044, 0.2497], ["Ga", "32h", 0.1237, 0.2612, 0.7506], ["Se", "32h", 0.0021, 0.0932, 0.2486], ["Se", "32h", 0.016, 0.083, 0.7514], ["Se", "32h", -0.0016, 0.2502, 0.1631], ["Se", "32h", 0.0016, 0.2501, 0.6636]], "relaxed_in": "r²SCAN", "starting_structure": "a measured one from the Crystallography Open Database"}, "ground_state": {"method": "r²SCAN", "program": "our DFT code", "energy_above_hull_meV_per_atom": 0, "magnetic_order": "none"}, "notes_on_the_results": {"notes": ["Charges from +1 to −1 were calculated, in a supercell of 56 atoms whose images lie 12.3 Å apart. There, at one mean-value k-point, away from Γ, VASP relaxed 14 defect structures with PBEsol, and then, with r²SCAN, the best at each charge that the defect held. A relaxation stops, often at its first step in the second functional, once it is predicted to gain under 4 meV more in the first or 8 meV in the second, and that gain is counted. One that runs out of steps may have up to 50 meV left. The size correction (after Kumagai and Oba) uses a static permittivity of 9.8 to 12.6 by axis. Of three sites it is on the one that is lowest at a charge of +1, by 0.01 and 0.16 eV in PBEsol. Its other charges were started only there, and on another site its levels may differ.", "VASP then ran DD-RSH-CAM on three of the defect's structures and on the perfect cell, with the atoms held. Those are the states that were stable in r²SCAN or might become so, and the hybrid hasn't tested any other charge. The valence-band top is the perfect cell's highest level, moved by r²SCAN's step from its k-point to the true top, and the gap of 3.5 eV is DD-RSH-CAM's by our DFT code. DD-RSH-CAM's share of exact exchange falls from 100% at short range to 16% at long range, which is the inverse of the crystal's electronic permittivity, and is half way between at 0.4 Å.", "As the Fermi level rises through the gap, the defect's charge goes from +1 to 0, then −1. (+1/0) lies 1.27 eV above the valence-band top and 2.26 eV below the conduction-band bottom. (0/−1) lies 1.31 eV above the valence-band top and 2.23 eV below the conduction-band bottom.", "Counting from the valence-band top, the study from r²SCAN's energies, in HSE06's gap of 3.0 eV, has (+1/0) at 0.86 eV; (0/−1) at 1.03 eV. That puts (+1/0) 2.17 eV and (0/−1) 2.01 eV below HSE06's conduction-band bottom.", "At a charge of +1, it has 4 Se at 2.42 to 2.66 Å, where Ca had 8 Se at 3.13 to 3.20 Å (of which 4 Se are now 3.61 to 4.39 Å away), and lies 1.3 Å off the site. At a charge of 0, with one unpaired electron and 50% of the atoms' spin on one Ga, it has 4 Se at 2.60 to 2.94 Å, where Ca had 8 Se at 3.13 to 3.20 Å (of which 4 Se are now 3.40 to 4.00 Å away), and lies 0.9 Å off the site. At a charge of −1, it has 8 Se at 3.16 to 3.28 Å, where Ca had 8 Se at 3.13 to 3.20 Å.", "The charge 0 is stable by only 0.02 eV, which is within this method's error, so it may not be stable at all.", "The remaining notes are on the crystal's structure and ground state.", "An estimate puts this formula's other structure higher. It rests on a stored DFT result in our DFT code's r²SCAN+rVV10, shifted by a fit to the scale of our DFT code's r²SCAN. Only the shift depends on a structure that a learned potential relaxed."], "on_the_method": {"known_error": "This sort of defect wasn't checked systematically, but donors' levels deeper than 0.1 eV were 0.4 eV from measured ones on average, and anion vacancies' 0.2 eV."}}, "run_times": {"this_property": ["Our DFT code, r²SCAN DFPT permittivity and Born charges with their ground state (56 atoms, 16 k-points, further k-points of its own for the field's response): 1.9 min on 16 vCPUs (AMD EPYC).", "Our DFT code, RPA@r²SCAN dielectric matrix at one q-point with its ground state (56 atoms, 1 k-point, 5,948 empty bands, 100 eV screening cutoff): 11 min on 16 vCPUs (AMD EPYC).", "Our DFT code, DD-RSH-CAM single point (56 atoms, 4 k-points): 12 min on 32 vCPUs (Intel Xeon).", "Our DFT code, DD-RSH-CAM's screened stand-in single point with band energies (56 atoms, 4 k-points, bands at 3 k-points): 15 min on 32 vCPUs (Intel Xeon).", "Our DFT code, r²SCAN single point (56 atoms, 2×2×2 k-mesh): 39 s on 4 vCPUs (AMD EPYC).", "Our DFT code, HSE06 single point with band energies (56 atoms, 4 k-points, bands at 3 k-points): 15 min on 32 vCPUs (AMD EPYC).", "Our DFT code, r²SCAN single point with band energies (56 atoms, 3×3×3 k-mesh, bands at 4 k-points): 35 s on 16 vCPUs (AMD EPYC).", "Our DFT code, r²SCAN DFPT Γ-point phonons, permittivity and Born charges with their ground state (56 atoms, 16 k-points, further k-points of its own for the field's response): 9.6 min on 16 vCPUs (AMD EPYC).", "pydefect, finite-size charge corrections, 15 runs: 2 to 4 s each on 4 vCPUs, summing to 33 s.", "Its runs, timed or not, include those on the perfect crystal, and the semilocal search for the defect's structures."]}}